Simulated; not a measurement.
{"formula": "Zr2Zn2Sn", "space_group": "Cmmm", "property": "plasma frequency and Fermi velocity", "method": {"name": "r²SCAN", "program": "The DFT code and BoltzTraP2 26.3.1", "known_error": "In our tests on 28 metals, its plasma frequencies missed the measured ones by 13% in the median and were mostly too high, most of all in the magnets Fe and FeSn, at 1.7 and 2.6 times the measured."}, "notes": ["BoltzTraP2 interpolated the bands from 880 irreducible k-points. The sums over the Fermi surface are at 300 K, without spin–orbit coupling. The plasma frequency is Drude's, unscreened. All electrons are taken to have one mean free path λ, which isn't calculated. Correlations that make electrons heavier are left out."], "structure": {"cell": {"a": 4.294, "b": 13.396, "c": 3.274}, "sites": [["Zr", "4i", 0, 0.122, 0], ["Zn", "4j", 0, 0.2965, 0.5], ["Sn", "2c", 0.5, 0, 0.5]], "relaxed_in": "r²SCAN", "starting_structure": "a calculated one from the Alexandria database"}, "values": {"plasma_frequency_eV": 3.08, "rms_fermi_velocity_1e5_m_per_s": 3.79, "resistivity_times_mean_free_path_1e-16_ohm_m2": 22.6, "lowest_plasma_frequency_eV": 2.77, "highest_plasma_frequency_eV": 3.56, "resistivity_times_mean_free_path_along_best_axis_1e-16_ohm_m2": 19.5, "resistivity_times_mean_free_path_along_worst_axis_1e-16_ohm_m2": 26.2}, "ground_state": {"method": "r²SCAN", "program": "dft", "energy_above_hull_meV_per_atom": 53, "magnetic_order": "none"}, "notes_on_the_results": {"notes": ["The plasma frequency is 3.56 eV along c, 2.84 along a and 2.77 along b, with a root mean square of 3.08. On their own k-mesh, these sums have 0.48 states per eV and atom at the Fermi level.", "The resistivity times λ is 19.5 × 10⁻¹⁶ Ω m² along c, 23.1 along b and 26.2 along a, with a harmonic mean of 22.6."]}, "run_times": {"this_property": ["r²SCAN single point with band energies, 4 runs (5 atoms, 432 k-points): from 10 s (bands at 149 k-points) to 17 s (bands at 320 k-points) on 4 vCPUs, summing to 57 s.", "r²SCAN single point with band energies (5 atoms, 432 k-points, bands at 880 k-points): 8 s on 16 vCPUs (AMD EPYC).", "BoltzTraP2, band interpolation and Boltzmann transport, 3 runs (5 atoms, 5 bands): from 4 s (149 irreducible k-points) to 8 s (880 irreducible k-points) on 4 vCPUs (AMD EPYC), summing to 17 s.", "Together these used 7.1 vCPU-minutes."]}}